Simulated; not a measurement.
{"series": "CHCHCC* → CCHCC* + H*, on the clean faces of conductors", "what_changes": "the face", "about": "These values are gathered from the members' own records, and the series may have further members that aren't given here. A pair of members is compared in the methods that have both. The methods disagree on it if two put it in opposite orders, each by more than any stated margin, and it's otherwise too close to tell if one is within that margin. Signs are counted likewise. A percentage is null where the mean size is within the margin. Agreement between methods doesn't show that they're right.", "quantities": [{"quantity": "the reaction's energy, in eV", "methods_and_checks": ["Plane-wave PAW DFT. rev-vdW-DF2 made the structures and vibrations, from starts that learned potentials proposed, and r²SCAN+rVV10, optB88-vdW and RPBE are single points on those structures. optB88-vdW is close kin to rev-vdW-DF2, so their agreement shows little, and RPBE has no dispersion, so it binds large fragments too weakly. A star marks what is adsorbed. Each fragment is alone in its cell on a clean face, where a film that grows is crowded and rough. Energies are electronic, with no zero-point energy unless they say so. Against 9 binding energies of H, O and small molecules on Ru, Rh and Ir, derived from measurements, the mean absolute error was 0.33 eV (29% of the mean size) in rev-vdW-DF2, 0.49 (43%) in r²SCAN+rVV10, 0.33 (29%) in optB88-vdW and 0.29 (25%) in RPBE. In rev-vdW-DF2, all of them were too strong. RPBE's error is mostly that of NH₃ and two alkanes, which it binds too weakly or not at all. In rev-vdW-DF2, 7 differences between them of over 0.2 eV (0.61 on average) were 25% off, and 100% had the right sign. So rev-vdW-DF2 missed our pass mark (0.2 eV and 25%, with differences under 50% off and 85% right in sign). Trends between faces are barely tested. No measured case had a halogen, a precursor or a large ligand, or was on Mo or a compound."], "members": [{"member": "CoAl(110)", "rev-vdW-DF2": -0.14, "r²SCAN+rVV10": -0.21, "optB88-vdW": -0.07, "RPBE": -0.07}, {"member": "PtSi(011)", "rev-vdW-DF2": 0.73, "r²SCAN+rVV10": 0.71, "optB88-vdW": 0.75, "RPBE": 0.99}, {"member": "RuAl(110)", "rev-vdW-DF2": 0.08, "r²SCAN+rVV10": -0.01, "optB88-vdW": 0.15, "RPBE": 0.14}], "agreement": {"margin": 0.05, "all methods but RPBE": {"on_each_member's_sign": {"agree": 2, "disagree": 0, "too_close_to_tell": 1}, "on_each_pair's_order": {"agree": 3, "disagree": 0}}, "all methods": {"on_each_member's_sign": {"agree": 2, "disagree": 0, "too_close_to_tell": 1}, "on_each_pair's_order": {"agree": 3, "disagree": 0}}, "r²SCAN+rVV10 against rev-vdW-DF2": {"on_each_member's_sign": {"agree": 2, "disagree": 0, "too_close_to_tell": 1}, "on_each_pair's_order": {"agree": 3, "disagree": 0}, "mean_difference": -0.06, "mean_absolute_difference_as_percent_of_the_mean_size": 18.9, "mean_absolute_difference_in_changes_between_members_as_percent_of_their_mean_size": 8.0}, "optB88-vdW against rev-vdW-DF2": {"on_each_member's_sign": {"agree": 3, "disagree": 0}, "on_each_pair's_order": {"agree": 3, "disagree": 0}, "mean_difference": 0.0533, "mean_absolute_difference_as_percent_of_the_mean_size": 16.8, "mean_absolute_difference_in_changes_between_members_as_percent_of_their_mean_size": 5.7}, "RPBE against rev-vdW-DF2": {"on_each_member's_sign": {"agree": 3, "disagree": 0}, "on_each_pair's_order": {"agree": 3, "disagree": 0}, "mean_difference": 0.13, "mean_absolute_difference_as_percent_of_the_mean_size": 41.1, "mean_absolute_difference_in_changes_between_members_as_percent_of_their_mean_size": 23.0}}}, {"quantity": "the barrier, as the rise from the reactants to the highest of them, the top and the products, in eV", "methods_and_checks": ["Plane-wave PAW DFT. rev-vdW-DF2 made the structures and vibrations, from starts that learned potentials proposed, and r²SCAN+rVV10, optB88-vdW and RPBE are single points on those structures. optB88-vdW is close kin to rev-vdW-DF2, so their agreement shows little, and RPBE has no dispersion, so it binds large fragments too weakly. A star marks what is adsorbed. Each fragment is alone in its cell on a clean face, where a film that grows is crowded and rough. Energies are electronic, with no zero-point energy unless they say so. Against 15 barriers of small molecules on Ru, Rh, Ir and NiAl, derived from measurements (three are those of functionals that match molecular beams, one of them RPBE), the mean absolute error was 0.41 eV (46% of the mean size) in rev-vdW-DF2, 0.50 (55%) in r²SCAN+rVV10, 0.35 (39%) in optB88-vdW and 0.16 (18%) in RPBE. On average rev-vdW-DF2 put the 7 from the gas 0.56 eV (77%) too low, the 5 splittings on the surface 0.29 eV (31%) too low and the 3 recombinations 0.28 eV (22%) too high. In rev-vdW-DF2, 29 differences between them of over 0.2 eV (0.87 on average) were 58% off, and 86% had the right sign. So rev-vdW-DF2 missed our pass mark (0.2 eV and 25%, with differences under 50% off and 85% right in sign). RPBE met it. Trends between faces are barely tested. No measured case had a halogen, a precursor or a large ligand, or was on Mo or a silicide."], "members": [{"member": "CoAl(110)", "rev-vdW-DF2": 0.55, "r²SCAN+rVV10": 0.56, "optB88-vdW": 0.63, "RPBE": 0.63}, {"member": "PtSi(011)", "rev-vdW-DF2": 1.8, "r²SCAN+rVV10": 1.91, "optB88-vdW": 1.89, "RPBE": 2.1}, {"member": "RuAl(110)", "rev-vdW-DF2": 0.75, "r²SCAN+rVV10": 0.72, "optB88-vdW": 0.84, "RPBE": 0.85}], "agreement": {"margin": 0.05, "all methods but RPBE": {"on_each_member's_sign": {"agree": 3, "disagree": 0}, "on_each_pair's_order": {"agree": 3, "disagree": 0}}, "all methods": {"on_each_member's_sign": {"agree": 3, "disagree": 0}, "on_each_pair's_order": {"agree": 3, "disagree": 0}}, "r²SCAN+rVV10 against rev-vdW-DF2": {"on_each_member's_sign": {"agree": 3, "disagree": 0}, "on_each_pair's_order": {"agree": 3, "disagree": 0}, "mean_difference": 0.03, "mean_absolute_difference_as_percent_of_the_mean_size": 4.8, "mean_absolute_difference_in_changes_between_members_as_percent_of_their_mean_size": 11.2}, "optB88-vdW against rev-vdW-DF2": {"on_each_member's_sign": {"agree": 3, "disagree": 0}, "on_each_pair's_order": {"agree": 3, "disagree": 0}, "mean_difference": 0.0867, "mean_absolute_difference_as_percent_of_the_mean_size": 8.4, "mean_absolute_difference_in_changes_between_members_as_percent_of_their_mean_size": 0.8}, "RPBE against rev-vdW-DF2": {"on_each_member's_sign": {"agree": 3, "disagree": 0}, "on_each_pair's_order": {"agree": 3, "disagree": 0}, "mean_difference": 0.16, "mean_absolute_difference_as_percent_of_the_mean_size": 15.5, "mean_absolute_difference_in_changes_between_members_as_percent_of_their_mean_size": 17.6}}}]}